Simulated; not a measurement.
{"material": "amorphous SiO₂/largely crystalline HfO₂ with an oxide layer of 75% Ti and 25% Eu", "family": "dipole layers between amorphous silica and largely crystalline hafnia", "design": {"dopant": "Eu", "codopant": "Ti", "share": 75}, "added_cations_1e14_per_cm2": {"Eu": 1.81, "Ti": 5.44}, "method": "Learned potentials made this structure. NEP89 quenched the two films, and PET-MAD relaxed them, and then, with every mass set to 25 u, melted the middle of the stack at 5000 K, held it at 3200 K for 4.5 ps, cooled it to 1400 K in 9 ps and then to 100 K, and relaxed it. r²SCAN in VASP at 420 eV (PAW, Γ point, dipole correction) then relaxed it for up to 12 steps, towards 0.12 eV/Å. Atoms tagged 0 stayed where the potentials put them, and those tagged 2 moved as one body. A threshold shift is the vacuum step of a blank, which is the same stack with a layer of HfO₂, less this stack's. The learned potential is poor for open 4f shells, so it melted Y in place of Eu, and only the DFT relaxation tells the two apart. There Eu is trivalent, with its 4f electrons held in the core, so their levels are left out of the gap. Our DFT code has no PAW file of Eu, Gd or Yb with 4f in the core, so VASP calculated these cells. The undoped ones are our DFT code's.", "check_against_measurements": "This method missed its check: for six elements, differences between mean shifts were 0.32 V off, where 0.25 was allowed and predicting no change gives 0.44. That supports a large change's direction, and not its size. The other quantities are unchecked. No measured shift was compared for Eu. Measured with Ti alone, in other stacks: about +0.25 V for 1 nm of its oxide (Maeng et al., Applied Physics Letters 96, 082905, 2010).", "limits": "There is no silicon channel, gate metal or fixed charge, and the layer was put at the interface by hand. The potentials have no explicit long-range electrostatics. PET-MAD's energies favour large dipoles more than r²SCAN's do, so it probably exaggerates differences between layers. The slab's free faces can set its gap. The melt's height is fixed by an assumed volume for each oxide, which the added thickness mostly repeats.", "note": "This is one small glass. Its step scatters from glass to glass by 0.6 to 1.2 V, depending on the layer, so only the mean of many is a prediction. A state's shares are of its weight inside VASP's PAW spheres, and another division would give other shares.", "zero_of_the_shifts": "The blank only adds HfO₂ to HfO₂, which should shift nothing, yet its vacuum step lies 0.26 ± 0.05 V from that of the stack with no layer, for an unknown cause. So the zero of these shifts is unsure by about that much, and those from the blank were mostly more negative than the measured ones. This layer's mean shift is negative from the blank and positive from the stack with no layer, so the calculation doesn't show which way it moves a threshold.", "threshold_shift_of_all_cells_V": {"mean": -0.197, "standard_error": 0.057, "cells": 125, "mean_from_the_stack_with_no_layer": 0.061}, "r2SCAN": {"vacuum_step_hafnia_less_silica_eV": -0.814, "slab_gap_eV": 2.949, "highest_filled_state_shares": {"O": 0.93, "Si": 0.0, "Hf": 0.04, "Eu": 0.01, "Ti": 0.02}, "lowest_empty_state_shares": {"O": 0.09, "Si": 0.01, "Hf": 0.02, "Eu": 0.0, "Ti": 0.88}, "threshold_shift_V": -0.289, "largest_force_left_eV_per_angstrom": 0.116, "dopants": {"Eu": {"effective_coordination_number": 6.33, "oxygen_bond_angstrom": 2.337, "share_of_its_oxygens_on_Si": 0.36, "share_of_its_oxygens_on_Hf": 0.93}, "Ti": {"effective_coordination_number": 4.22, "oxygen_bond_angstrom": 1.858, "share_of_its_oxygens_on_Si": 0.43, "share_of_its_oxygens_on_Hf": 0.57}}, "Si_O_Si_bridges": 39, "oxygens_on_one_Si": 19, "O_O_bonds": 0}, "structure_from_the_learned_potentials": {"cell_angstrom": [10.5, 10.5, 29.0], "elements": "O Si O Si O O Si Si O Si O Si O O O O Si O O O O Si Si O O O Si O O O O O Si O O O O Si O O O O Si O O Si Si Si O O O Si O O Si O O O O O O Si Si O O O O O Si Si Si Si O O O O O Hf O Hf O Hf O O O O Hf O O O Hf O O O Hf Hf O O O O O Hf O O O Hf O O O O O Hf Hf Hf Hf Hf Hf O O Hf O O O O Hf Hf O Hf O O Hf O Hf O O O O Hf Hf Hf O O O O Eu O Ti Ti O O O O O O O O Eu O Ti Ti O O Ti O O Ti O", "tags": "11000111100000111010100001100110101010001001010000001100100111111111110012121112111122121221121111122122122212211212212221221212222211112212121111111111111111111111111", "positions_angstrom": [[3.151, 7.442, 13.747], [5.768, 3.229, 10.798], [5.775, 4.204, 5.611], [0.482, 7.724, 6.254], [7.397, 4.171, 7.621], [2.664, 3.803, 10.054], [5.557, 8.998, 11.054], [6.763, 9.261, 13.992], [4.454, 2.218, 11.088], [7.151, 4.893, 6.174], [1.87, 5.605, 8.49], [2.647, 4.184, 8.5], [4.549, 8.046, 6.512], [10.038, 4.964, 7.486], [6.791, 2.625, 9.704], [1.173, 6.08, 12.541], [8.686, 6.53, 10.575], [0.224, 9.252, 5.71], [8.108, 7.758, 9.723], [6.677, 8.81, 7.625], [4.125, 9.582, 10.578], [1.114, 0.074, 6.163], [10.056, 5.0, 5.855], [2.691, 8.866, 8.415], [0.391, 0.531, 7.531], [0.116, 0.841, 14.749], [2.926, 2.9, 11.345], [0.072, 7.45, 7.83], [1.223, 1.496, 5.381], [10.065, 5.945, 9.942], [8.385, 9.483, 13.834], [8.544, 4.627, 5.35], [2.671, 9.067, 10.054], [0.797, 4.043, 5.374], [8.233, 2.201, 14.65], [3.434, 2.932, 5.666], [6.618, 9.792, 10.072], [5.918, 7.465, 7.143], [4.088, 4.281, 7.765], [10.306, 6.548, 5.372], [5.157, 4.689, 10.38], [8.363, 1.619, 7.716], [0.286, 5.98, 8.51], [10.394, 6.152, 14.942], [2.669, 10.062, 6.216], [0.091, 6.654, 16.519], [9.507, 0.617, 8.338], [7.537, 9.067, 8.971], [5.611, 6.534, 8.436], [2.092, 7.518, 6.202], [8.942, 9.605, 8.443], [4.738, 3.371, 6.568], [0.838, 8.632, 13.246], [9.999, 1.302, 9.735], [7.131, 2.637, 8.105], [1.788, 3.089, 7.628], [2.308, 7.864, 11.09], [5.706, 2.26, 7.339], [6.842, 6.506, 6.206], [8.954, 6.828, 12.136], [5.566, 7.368, 10.872], [9.53, 1.699, 15.586], [5.945, 6.064, 9.97], [7.44, 5.503, 10.354], [3.28, 3.502, 12.823], [5.979, 9.357, 12.561], [6.475, 7.848, 14.718], [1.524, 10.179, 10.228], [0.601, 0.842, 10.832], [1.963, 7.52, 12.68], [1.808, 2.898, 5.99], [3.081, 8.616, 6.85], [5.487, 7.959, 19.83], [1.9, 9.069, 23.646], [9.829, 2.981, 16.504], [5.4, 9.067, 23.642], [7.491, 5.35, 17.898], [0.062, 1.475, 19.557], [8.817, 2.696, 19.615], [3.651, 2.67, 23.208], [1.703, 8.195, 19.832], [5.535, 4.274, 18.218], [8.961, 5.441, 19.999], [1.955, 0.608, 19.924], [3.653, 4.139, 21.817], [7.152, 4.138, 21.826], [7.068, 6.551, 16.109], [1.909, 6.626, 23.59], [0.077, 0.118, 18.092], [0.15, 4.142, 21.829], [7.15, 2.665, 23.212], [4.97, 1.225, 17.2], [3.465, 6.47, 18.446], [8.9, 6.625, 23.597], [7.241, 6.732, 19.522], [1.99, 4.76, 18.192], [6.131, 10.479, 14.892], [0.684, 3.23, 18.723], [1.642, 5.476, 19.99], [1.904, 3.818, 23.638], [7.154, 1.413, 21.626], [6.737, 1.418, 16.18], [3.659, 6.668, 21.632], [0.143, 1.416, 21.631], [9.236, 4.139, 12.947], [5.403, 5.257, 22.114], [0.148, 9.388, 21.832], [7.153, 6.666, 21.635], [5.696, 5.324, 19.876], [3.649, 9.387, 21.825], [8.898, 3.817, 23.646], [0.069, 6.901, 19.59], [3.768, 0.073, 15.97], [3.652, 7.919, 23.219], [3.829, 1.446, 19.132], [0.15, 7.921, 23.226], [8.9, 5.258, 22.122], [5.397, 0.214, 19.92], [5.402, 1.374, 23.578], [7.15, 7.918, 23.222], [3.649, 1.413, 21.626], [5.466, 2.673, 19.569], [7.152, 9.385, 21.828], [5.402, 6.623, 23.592], [1.754, 9.541, 18.133], [0.149, 2.67, 23.216], [7.552, 5.104, 14.779], [5.401, 0.001, 22.109], [0.152, 6.668, 21.64], [8.898, 9.069, 23.65], [1.899, 0.005, 22.115], [5.398, 3.816, 23.639], [7.141, 1.466, 19.513], [1.764, 6.028, 16.517], [5.255, 5.67, 16.584], [8.85, 0.257, 20.022], [1.899, 1.378, 23.583], [8.899, 0.005, 22.116], [9.069, 3.969, 18.145], [1.903, 5.258, 22.116], [2.392, 9.095, 16.222], [8.896, 1.375, 23.589], [4.87, 8.968, 16.67], [7.152, 2.868, 17.659], [8.85, 9.248, 17.725], [10.16, 0.337, 12.039], [4.643, 2.413, 13.492], [7.665, 3.704, 13.723], [2.644, 0.838, 17.475], [6.987, 0.018, 18.024], [3.554, 3.519, 18.232], [10.355, 5.581, 17.833], [8.985, 7.321, 16.435], [3.726, 1.072, 14.183], [3.682, 9.288, 18.86], [1.64, 1.938, 11.418], [3.587, 7.158, 15.871], [0.442, 7.951, 17.616], [3.559, 7.585, 19.799], [10.139, 9.952, 13.567], [6.357, 3.207, 12.332], [8.899, 7.991, 19.573], [10.05, 5.785, 13.228], [8.63, 0.6, 16.384], [6.898, 7.913, 17.816], [5.568, 9.232, 18.385], [5.728, 2.837, 14.866]]}, "structure_after_r2SCAN": {"cell_angstrom": [10.5, 10.5, 29.0], "elements": "O Si O Si O O Si Si O Si O Si O O O O Si O O O O Si Si O O O Si O O O O O Si O O O O Si O O O O Si O O Si Si Si O O O Si O O Si O O O O O O Si Si O O O O O Si Si Si Si O O O O O Hf O Hf O Hf O O O O Hf O O O Hf O O O Hf Hf O O O O O Hf O O O Hf O O O O O Hf Hf Hf Hf Hf Hf O O Hf O O O O Hf Hf O Hf O O Hf O Hf O O O O Hf Hf Hf O O O O Eu O Ti Ti O O O O O O O O Eu O Ti Ti O O Ti O O Ti O", "tags": "11000111100000111010100001100110101010001001010000001100100111111111110012121112111122121221121111122122122212211212212221221212222211112212121111111111111111111111111", "positions_angstrom": [[3.125, 7.292, 13.533], [5.68, 3.166, 10.744], [5.775, 4.204, 5.611], [0.482, 7.724, 6.254], [7.397, 4.171, 7.621], [2.597, 3.797, 10.051], [5.515, 8.961, 11.014], [6.712, 9.101, 13.926], [4.354, 2.175, 10.99], [7.151, 4.893, 6.174], [1.87, 5.605, 8.49], [2.647, 4.184, 8.5], [4.549, 8.046, 6.512], [10.038, 4.964, 7.486], [6.762, 2.593, 9.69], [1.152, 5.927, 12.325], [8.65, 6.499, 10.54], [0.224, 9.252, 5.71], [8.099, 7.757, 9.723], [6.677, 8.81, 7.625], [4.077, 9.553, 10.589], [1.114, 0.074, 6.163], [10.056, 5.0, 5.855], [2.691, 8.866, 8.415], [0.391, 0.531, 7.531], [0.058, 0.679, 14.663], [2.851, 2.878, 11.33], [0.072, 7.45, 7.83], [1.223, 1.496, 5.381], [10.033, 5.918, 9.921], [8.342, 9.302, 13.811], [8.544, 4.627, 5.35], [2.633, 9.06, 10.03], [0.797, 4.043, 5.374], [8.172, 2.013, 14.423], [3.434, 2.932, 5.666], [6.579, 9.77, 10.048], [5.918, 7.465, 7.143], [4.088, 4.281, 7.765], [10.306, 6.548, 5.372], [5.118, 4.652, 10.358], [8.363, 1.619, 7.716], [0.286, 5.98, 8.51], [10.388, 6.044, 14.74], [2.669, 10.062, 6.216], [-0.001, 6.444, 16.342], [9.507, 0.617, 8.338], [7.537, 9.067, 8.971], [5.611, 6.534, 8.436], [2.092, 7.518, 6.202], [8.942, 9.605, 8.443], [4.738, 3.371, 6.568], [0.782, 8.464, 13.113], [9.979, 1.311, 9.731], [7.131, 2.637, 8.105], [1.788, 3.089, 7.628], [2.23, 7.792, 10.947], [5.706, 2.26, 7.339], [6.842, 6.506, 6.206], [8.91, 6.754, 12.108], [5.521, 7.334, 10.847], [9.445, 1.58, 15.429], [5.904, 6.029, 9.959], [7.406, 5.479, 10.313], [3.254, 3.467, 12.797], [5.958, 9.307, 12.504], [6.383, 7.659, 14.574], [1.51, 10.188, 10.223], [0.553, 0.814, 10.839], [1.908, 7.381, 12.514], [1.808, 2.898, 5.99], [3.081, 8.616, 6.85], [5.37, 7.759, 19.625], [1.768, 8.869, 23.403], [9.709, 2.91, 16.287], [5.268, 8.867, 23.399], [7.362, 5.16, 17.708], [-0.061, 1.265, 19.334], [8.703, 2.474, 19.403], [3.519, 2.47, 22.965], [1.579, 7.98, 19.598], [5.404, 4.073, 18.022], [8.835, 5.224, 19.774], [1.827, 0.383, 19.702], [3.521, 3.939, 21.574], [7.02, 3.938, 21.583], [6.976, 6.326, 15.93], [1.777, 6.426, 23.347], [-0.009, -0.071, 17.868], [0.018, 3.942, 21.586], [7.018, 2.465, 22.969], [4.852, 1.06, 17.024], [3.389, 6.192, 18.225], [8.768, 6.425, 23.354], [7.11, 6.538, 19.304], [1.86, 4.519, 17.991], [6.074, 10.321, 14.803], [0.559, 3.014, 18.521], [1.52, 5.274, 19.765], [1.772, 3.618, 23.395], [7.022, 1.213, 21.383], [6.631, 1.278, 16.045], [3.527, 6.467, 21.388], [0.011, 1.216, 21.388], [9.266, 3.952, 12.705], [5.271, 5.056, 21.871], [0.016, 9.188, 21.589], [7.021, 6.466, 21.392], [5.576, 5.13, 19.657], [3.517, 9.187, 21.582], [8.766, 3.616, 23.403], [-0.043, 6.698, 19.374], [3.665, -0.1, 15.789], [3.52, 7.718, 22.975], [3.71, 1.283, 18.928], [0.018, 7.721, 22.982], [8.768, 5.057, 21.878], [5.256, 0.018, 19.692], [5.27, 1.173, 23.335], [7.019, 7.718, 22.979], [3.517, 1.212, 21.383], [5.353, 2.479, 19.368], [7.021, 9.185, 21.584], [5.27, 6.423, 23.348], [1.649, 9.351, 17.924], [0.017, 2.469, 22.973], [7.574, 4.93, 14.59], [5.269, -0.199, 21.866], [0.02, 6.468, 21.397], [8.766, 8.868, 23.407], [1.767, -0.196, 21.872], [5.266, 3.615, 23.395], [7.02, 1.273, 19.303], [1.663, 5.777, 16.344], [5.181, 5.408, 16.346], [8.722, 0.045, 19.777], [1.767, 1.177, 23.339], [8.767, -0.195, 21.872], [8.934, 3.798, 17.987], [1.772, 5.058, 21.873], [2.287, 8.937, 16.01], [8.765, 1.174, 23.346], [4.763, 8.812, 16.453], [7.038, 2.703, 17.498], [8.732, 9.066, 17.493], [10.087, 0.228, 11.989], [4.594, 2.31, 13.434], [7.704, 3.546, 13.514], [2.546, 0.635, 17.294], [6.848, -0.152, 17.81], [3.429, 3.297, 18.051], [10.249, 5.379, 17.655], [8.873, 7.05, 16.25], [3.662, 0.918, 14.012], [3.556, 9.031, 18.628], [1.557, 1.931, 11.443], [3.512, 6.94, 15.679], [0.353, 7.755, 17.387], [3.435, 7.343, 19.573], [10.085, 9.782, 13.495], [6.275, 3.087, 12.266], [8.781, 7.758, 19.347], [10.04, 5.611, 13.055], [8.535, 0.537, 16.27], [6.752, 7.694, 17.596], [5.441, 9.046, 18.18], [5.64, 2.711, 14.817]]}, "run_times": ["melt and quench of 2 cells with the learned potential PET-MAD, 64 runs (167 atoms): 2,162 to 5,588 s each on 4 vCPUs (AMD EPYC, Intel Xeon).", "r²SCAN relaxation in VASP, 128 runs (167 atoms): 905 to 18,581 s each on 16 vCPUs (AMD EPYC, Intel Xeon).", "HSE06 single point in VASP, 4 runs (167 atoms): 1,545 to 2,309 s each on 16 vCPUs (AMD EPYC)."]}